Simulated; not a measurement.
{"formula": "La3CuGe", "space_group": "C2/m", "property": "electric field gradients and quadrupole couplings", "method": {"name": "r²SCAN", "program": "dft", "known_error": "In our tests on 74 crystals, none a known magnet or with a U, 83 quadrupole couplings lay typically 10% from the measured ones, but small ones can be far off, and in four salts with nearly degenerate d orbitals Fe's Mössbauer splittings were mostly 1.6 to 3 times too large."}, "notes": ["The gradients are for atoms at rest. Vzz is the tensor's principal value of largest size. A coupling is the size of eQVzz/h, for the isotope's tabulated quadrupole moment Q (Stone, IAEA, INDC(NDS)-0833, 2021). A site's number counts its element's sites in the structure's order.", "At La1, La2, La3 and Ge, a coarser mesh of k-points may change the gradient by up to a quarter, or by 0.04 × 10²¹ V/m² where it is small.", "The gradients are those of the magnetic state, whose order, uneven filling of the orbitals or slight distortion can give a site a gradient or an asymmetry that the structure's symmetry forbids. Where it makes a site's atoms differ, the largest is given. An NQR line leaves out the hyperfine field of that order, which would split it.", "The remaining notes are on the crystal's structure and ground state.", "r²SCAN can give a metal moments that are too large, or that the real one lacks, and can choose the wrong order."], "caution": "Some of these results are doubtful; see the notes after them.", "structure": {"cell": {"a": 15.773, "b": 4.231, "c": 8.78, "beta": 90.59}, "sites": [["La", "4i", 0.0389, 0, 0.3337], ["La", "4i", 0.2471, 0, 0.6835], ["La", "4i", 0.3943, 0, 0.0593], ["Cu", "4i", 0.2138, 0, 0.0565], ["Ge", "4i", 0.3878, 0, 0.4255]], "relaxed_in": "r²SCAN", "starting_structure": "a calculated one from the Alexandria database"}, "values": {"sites": {"La1": {"Vzz_1e21_V_per_m2": 13.8, "asymmetry": 0.54, "isotope": "139La", "quadrupole_coupling_size_MHz": 68.6, "highest_NQR_line_MHz": 14.3}, "La2": {"Vzz_1e21_V_per_m2": 3.61, "asymmetry": 0.03, "isotope": "139La", "quadrupole_coupling_size_MHz": 18.0, "highest_NQR_line_MHz": 3.85}, "La3": {"Vzz_1e21_V_per_m2": 10.2, "asymmetry": 0.86, "isotope": "139La", "quadrupole_coupling_size_MHz": 50.7, "highest_NQR_line_MHz": 10.0}, "Cu": {"Vzz_1e21_V_per_m2": 6.75, "asymmetry": 0.44, "Vzz_axis": "at 78° to its shortest bond (to Cu)", "isotope": "63Cu", "quadrupole_coupling_size_MHz": 35.9, "highest_NQR_line_MHz": 18.5}, "Ge": {"Vzz_1e21_V_per_m2": -2.51, "asymmetry": 0.54, "isotope": "73Ge", "quadrupole_coupling_size_MHz": 11.9, "highest_NQR_line_MHz": 1.94}}}, "ground_state": {"method": "r²SCAN", "program": "dft", "energy_above_hull_meV_per_atom": 79, "magnetic_order": "ferromagnetic", "kind_of_order_is_decided_in_this_method": false}, "notes_on_the_results": {"notes": ["By Löwdin's projections, Cu's d orbitals hold 9.67 electrons, and dxy + dx²−y² − (dxz + dyz)/2 − dz² is +0.02, with z along the axis of Vzz. These counts move charge from anions to cations, so they compare only between sites with like neighbours, and to about 0.03 electron. A positive imbalance makes Vzz more positive, but uneven p orbitals, which aren't counted, often outweigh it.", "Where the asymmetry is near 1, Vzz's sign and axis say little.", "The remaining notes are on the crystal's structure and ground state.", "The magnetic order is undecided, since the lowest states are too close to rank with confidence."]}, "run_times": {"this_property": ["r²SCAN single point with electric field gradients, 2 runs (10 atoms, spin-polarised): 2.7 min (640 k-points) and 5.3 min (1,470 k-points) on 16 vCPUs (Intel Xeon).", "r²SCAN single point (10 atoms, 288 k-points, spin-polarised): 1.8 min on 16 vCPUs (Intel Xeon).", "Together these used 2.6 vCPU-hours."]}}